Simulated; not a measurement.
{"material": "amorphous SiO₂/largely crystalline HfO₂ with an oxide layer of 50% B and 50% Ce", "family": "dipole layers between amorphous silica and largely crystalline hafnia", "design": {"dopant": "B", "codopant": "Ce", "share": 50}, "added_cations_1e14_per_cm2": {"B": 3.63, "Ce": 3.63}, "method": "Learned potentials made this structure. NEP89 quenched the two films, and PET-MAD relaxed them, and then, with every mass set to 25 u, melted the middle of the stack at 5000 K, held it at 3200 K for 4.5 ps, cooled it to 1400 K in 9 ps and then to 100 K, and relaxed it. r²SCAN at 500 eV (PAW, Γ point, dipole correction) then relaxed it for up to 12 steps, towards 0.12 eV/Å. Atoms tagged 0 stayed where the potentials put them, and those tagged 2 moved as one body. The undoped stacks' and crystalline oxides' values were calculated beforehand in the DFT code, with the same PAW files. A threshold shift is the vacuum step of a blank, which is the same stack with a layer of HfO₂, less this stack's.", "check_against_measurements": "This method missed its check: for six elements, differences between mean shifts were 0.32 V off, where 0.25 was allowed and predicting no change gives 0.44. That supports a large change's direction, and not its size. The other quantities are unchecked. No measured shift was compared for B. No measured shift was compared for Ce.", "limits": "There is no silicon channel, gate metal or fixed charge, and the layer was put at the interface by hand. The potentials have no explicit long-range electrostatics. PET-MAD's energies favour large dipoles more than r²SCAN's do, so it probably exaggerates differences between layers. The slab's free faces can set its gap. The melt's height is fixed by an assumed volume for each oxide, which the added thickness mostly repeats.", "note": "This is one small glass. Its step scatters from glass to glass by 0.6 to 1.2 V, depending on the layer, so only the mean of many is a prediction. A state's shares are as the DFT code divides it among the atoms, and another division would give other shares.", "zero_of_the_shifts": "The blank only adds HfO₂ to HfO₂, which should shift nothing, yet its vacuum step lies 0.26 ± 0.05 V from that of the stack with no layer, for an unknown cause. So the zero of these shifts is unsure by about that much, and those from the blank were mostly more negative than the measured ones.", "threshold_shift_of_all_cells_V": {"mean": -0.518, "standard_error": 0.064, "cells": 124, "mean_from_the_stack_with_no_layer": -0.257}, "r2SCAN": {"vacuum_step_hafnia_less_silica_eV": -0.38, "slab_gap_eV": 0.969, "highest_filled_state_shares": {"Si": 0.0, "O": 0.95, "Hf": 0.05, "Ce": 0.0, "B": 0.0}, "lowest_empty_state_shares": {"Si": 0.0, "O": 0.04, "Hf": 0.0, "Ce": 0.96, "B": 0.0}, "threshold_shift_V": -1.016, "largest_force_left_eV_per_angstrom": 0.067, "dopants": {"B": {"effective_coordination_number": 2.97, "oxygen_bond_angstrom": 1.376, "share_of_its_oxygens_on_Si": 0.1, "share_of_its_oxygens_on_Hf": 0.6}, "Ce": {"effective_coordination_number": 4.53, "oxygen_bond_angstrom": 2.2, "share_of_its_oxygens_on_Si": 0.38, "share_of_its_oxygens_on_Hf": 0.31}}, "Si_O_Si_bridges": 41, "oxygens_on_one_Si": 14, "O_O_bonds": 0}, "structure_from_the_learned_potentials": {"cell_angstrom": [10.5, 10.5, 29.0], "elements": "Si O O Si O O O O O O O O O O Si O O O O Si O Si O Si O O O Si O O Si O Si Si O O O O O Si O O Si Si Si Si Si O O O O O O Si Si O O O Si Si Si Si O O O O O O Si Si O O O O Hf O O Hf Hf O O Hf O O O O O Hf Hf O O Hf Hf O O Hf O O O O O Hf O O O Hf Hf Hf O O Hf O O O Hf O O O O O O O O Hf O Hf Hf Hf Hf O O O O O O O O Hf Hf Hf Hf O O O Ce Ce O O Ce O O O O O O O Ce B O B B B O O O O", "tags": "1001111100110100100000001010110110011001000101000001100100111100111110012212212222211111122211212111212122211212122211221122112121112212122211111111111111111111111111", "positions_angstrom": [[5.718, 4.944, 9.778], [6.033, 1.217, 6.273], [3.886, 8.082, 8.589], [3.438, 5.659, 12.035], [2.141, 0.059, 11.809], [10.128, 7.277, 11.296], [2.868, 1.906, 10.067], [6.101, 3.326, 9.938], [4.447, 2.524, 8.0], [1.002, 2.716, 5.237], [3.508, 4.296, 13.012], [7.938, 3.072, 11.818], [8.086, 0.843, 7.959], [1.494, 7.701, 9.697], [3.244, 1.565, 8.53], [6.092, 9.52, 7.806], [1.953, 5.798, 11.412], [9.304, 9.105, 8.008], [6.905, 5.936, 6.002], [1.547, 9.244, 5.84], [5.449, 5.414, 8.252], [9.769, 4.477, 8.469], [0.288, 3.91, 7.369], [2.596, 6.413, 5.963], [7.815, 8.289, 11.034], [10.462, 9.365, 5.561], [9.847, 9.898, 10.234], [6.982, 0.121, 6.976], [9.413, 5.433, 13.614], [4.239, 1.534, 12.417], [2.14, 1.703, 5.851], [1.779, 2.55, 12.456], [4.888, 4.704, 16.598], [4.805, 9.402, 8.777], [7.857, 9.764, 5.907], [8.882, 3.398, 9.315], [3.894, 6.798, 13.041], [8.753, 5.523, 7.779], [1.642, 5.239, 5.365], [2.782, 1.537, 11.652], [5.622, 3.816, 6.101], [9.032, 7.354, 5.944], [8.516, 5.862, 6.215], [2.21, 3.492, 13.73], [4.952, 2.414, 6.449], [1.982, 9.81, 13.254], [9.152, 8.893, 6.373], [4.192, 6.049, 5.944], [2.104, 0.169, 5.299], [2.278, 7.878, 5.258], [9.487, 4.816, 5.354], [7.492, 0.089, 10.022], [1.243, 8.397, 13.206], [5.515, 5.344, 6.616], [2.284, 7.912, 8.341], [5.304, 9.275, 10.329], [2.138, 6.531, 7.518], [2.01, 1.713, 7.487], [8.761, 10.267, 9.042], [9.394, 8.719, 11.345], [0.788, 6.48, 10.5], [7.676, 3.713, 10.373], [3.814, 0.082, 8.367], [1.738, 9.137, 7.444], [0.148, 5.314, 9.576], [9.438, 9.512, 12.742], [7.242, 5.331, 10.31], [6.714, 10.277, 12.382], [6.771, 9.524, 10.974], [0.465, 4.179, 5.779], [3.65, 2.209, 5.502], [3.813, 5.875, 16.128], [7.235, 10.098, 23.697], [1.987, 3.087, 23.714], [7.874, 8.195, 19.805], [1.988, 10.092, 23.702], [4.431, 6.584, 23.763], [1.856, 8.148, 19.571], [5.86, 3.088, 22.223], [9.675, 3.091, 23.76], [7.235, 3.095, 23.69], [0.615, 10.093, 22.231], [9.676, 6.595, 23.754], [5.005, 0.598, 15.617], [8.612, 6.294, 19.446], [10.481, 9.916, 16.593], [0.995, 9.982, 20.051], [3.61, 1.741, 16.675], [6.978, 4.801, 19.581], [1.987, 6.595, 23.713], [4.431, 3.082, 23.758], [0.617, 3.094, 22.239], [10.264, 4.911, 19.417], [8.583, 3.671, 19.236], [10.0, 4.842, 21.945], [7.852, 1.439, 19.5], [2.023, 8.34, 21.751], [8.482, 10.034, 19.876], [5.706, 10.317, 20.098], [5.827, 5.411, 17.794], [7.272, 8.342, 21.746], [3.966, 7.728, 14.825], [9.998, 8.344, 21.939], [6.634, 8.528, 18.325], [2.026, 4.845, 21.758], [8.53, 8.343, 23.328], [3.279, 1.335, 23.336], [6.227, 10.001, 16.921], [0.715, 6.583, 20.195], [7.273, 4.85, 21.742], [0.98, 1.373, 19.399], [4.43, 10.085, 23.761], [4.828, 8.335, 16.629], [9.676, 10.093, 23.754], [8.526, 1.342, 23.325], [7.27, 1.343, 21.739], [8.122, 7.388, 14.208], [6.035, 6.689, 20.075], [9.999, 1.346, 21.941], [4.744, 1.336, 21.939], [4.19, 3.447, 17.347], [7.186, 1.007, 17.726], [4.749, 4.839, 21.948], [3.279, 8.334, 23.336], [9.763, 1.463, 18.554], [4.9, 7.287, 18.357], [8.527, 4.842, 23.328], [5.26, 0.251, 13.624], [5.861, 10.088, 22.228], [0.831, 7.849, 17.919], [3.031, 6.655, 18.605], [0.69, 3.208, 20.142], [2.023, 1.347, 21.751], [4.747, 8.336, 21.945], [7.071, 5.493, 13.272], [7.237, 6.594, 23.707], [5.684, 4.176, 15.315], [0.618, 6.593, 22.236], [5.866, 6.589, 22.233], [3.282, 4.836, 23.341], [1.705, 6.422, 16.926], [2.199, 7.928, 15.598], [0.152, 6.336, 15.417], [6.235, 3.028, 20.058], [10.343, 8.71, 14.904], [10.353, 1.369, 16.107], [2.702, 2.623, 15.015], [7.53, 8.946, 15.79], [8.813, 1.263, 13.109], [9.876, 2.528, 14.413], [8.861, 0.318, 14.886], [1.14, 4.641, 14.101], [3.875, 8.95, 19.329], [3.536, 9.592, 13.794], [6.618, 1.838, 13.89], [4.543, 5.356, 10.837], [5.99, 3.705, 13.245], [7.126, 8.272, 14.694], [1.896, 1.475, 17.641], [4.664, 10.117, 19.267], [0.054, 5.458, 14.387], [8.2, 6.092, 13.685], [0.664, 4.881, 17.724], [4.497, 0.39, 18.118], [1.112, 0.158, 14.341], [5.887, 8.547, 14.16]]}, "structure_after_r2SCAN": {"cell_angstrom": [10.5, 10.5, 29.0], "elements": "Si O O Si O O O O O O O O O O Si O O O O Si O Si O Si O O O Si O O Si O Si Si O O O O O Si O O Si Si Si Si Si O O O O O O Si Si O O O Si Si Si Si O O O O O O Si Si O O O O Hf O O Hf Hf O O Hf O O O O O Hf Hf O O Hf Hf O O Hf O O O O O Hf O O O Hf Hf Hf O O Hf O O O Hf O O O O O O O O Hf O Hf Hf Hf Hf O O O O O O O O Hf Hf Hf Hf O O O Ce Ce O O Ce O O O O O O O Ce B O B B B O O O O", "tags": "1001111100110100100000001010110110011001000101000001100100111100111110012212212222211111122211212111212122211212122211221122112121112212122211111111111111111111111111", "positions_angstrom": [[5.711, 4.924, 9.771], [6.033, 1.217, 6.273], [3.886, 8.082, 8.589], [3.412, 5.628, 12.015], [2.044, 0.018, 11.802], [10.105, 7.275, 11.263], [2.828, 1.882, 10.058], [6.102, 3.308, 9.907], [4.447, 2.524, 8.0], [1.002, 2.716, 5.237], [3.445, 4.249, 12.96], [7.901, 3.055, 11.813], [8.086, 0.843, 7.959], [1.49, 7.71, 9.694], [3.244, 1.565, 8.53], [6.092, 9.52, 7.806], [1.936, 5.791, 11.389], [9.304, 9.105, 8.008], [6.905, 5.936, 6.002], [1.547, 9.244, 5.84], [5.449, 5.414, 8.252], [9.769, 4.477, 8.469], [0.288, 3.91, 7.369], [2.596, 6.413, 5.963], [7.806, 8.296, 10.978], [10.462, 9.365, 5.561], [9.839, 9.907, 10.225], [6.982, 0.121, 6.976], [9.367, 5.43, 13.528], [4.165, 1.468, 12.388], [2.14, 1.703, 5.851], [1.698, 2.514, 12.409], [4.764, 4.672, 16.555], [4.805, 9.402, 8.777], [7.857, 9.764, 5.907], [8.884, 3.4, 9.319], [3.884, 6.746, 13.03], [8.753, 5.523, 7.779], [1.642, 5.239, 5.365], [2.709, 1.485, 11.634], [5.622, 3.816, 6.101], [9.032, 7.354, 5.944], [8.516, 5.862, 6.215], [2.148, 3.448, 13.679], [4.952, 2.414, 6.449], [1.887, 9.783, 13.26], [9.152, 8.893, 6.373], [4.192, 6.049, 5.944], [2.104, 0.169, 5.299], [2.278, 7.878, 5.258], [9.487, 4.816, 5.354], [7.489, 0.11, 10.032], [1.184, 8.35, 13.197], [5.515, 5.344, 6.616], [2.284, 7.912, 8.341], [5.296, 9.286, 10.326], [2.138, 6.531, 7.518], [2.01, 1.713, 7.487], [8.748, 10.262, 9.041], [9.38, 8.717, 11.323], [0.778, 6.487, 10.486], [7.666, 3.701, 10.37], [3.814, 0.082, 8.367], [1.738, 9.137, 7.444], [0.149, 5.319, 9.562], [9.393, 9.495, 12.722], [7.226, 5.317, 10.314], [6.684, 10.258, 12.385], [6.762, 9.532, 10.972], [0.465, 4.179, 5.779], [3.65, 2.209, 5.502], [3.662, 5.799, 16.056], [7.07, 10.092, 23.655], [1.822, 3.081, 23.672], [7.761, 8.182, 19.792], [1.822, 10.085, 23.66], [4.266, 6.578, 23.721], [1.715, 8.14, 19.526], [5.695, 3.081, 22.181], [9.51, 3.085, 23.718], [7.07, 3.088, 23.648], [0.45, 10.086, 22.188], [9.511, 6.588, 23.712], [4.94, 0.568, 15.575], [8.463, 6.268, 19.411], [10.318, 9.847, 16.598], [0.865, 9.972, 20.006], [3.487, 1.675, 16.623], [6.838, 4.778, 19.548], [1.822, 6.588, 23.671], [4.266, 3.076, 23.716], [0.452, 3.087, 22.197], [10.124, 4.9, 19.394], [8.442, 3.642, 19.2], [9.835, 4.836, 21.903], [7.723, 1.433, 19.5], [1.858, 8.333, 21.708], [8.341, 10.028, 19.87], [5.552, 10.342, 20.056], [5.666, 5.394, 17.757], [7.107, 8.335, 21.703], [3.866, 7.699, 14.822], [9.833, 8.337, 21.897], [6.496, 8.548, 18.34], [1.861, 4.838, 21.715], [8.365, 8.336, 23.285], [3.114, 1.328, 23.294], [6.16, 9.968, 16.888], [0.559, 6.585, 20.148], [7.108, 4.843, 21.699], [0.925, 1.373, 19.402], [4.265, 10.078, 23.719], [4.755, 8.275, 16.587], [9.511, 10.086, 23.711], [8.361, 1.336, 23.282], [7.105, 1.336, 21.697], [8.062, 7.367, 14.149], [5.894, 6.672, 20.041], [9.834, 1.339, 21.898], [4.578, 1.329, 21.897], [4.087, 3.383, 17.267], [7.142, 0.969, 17.684], [4.584, 4.832, 21.906], [3.114, 8.328, 23.294], [9.675, 1.439, 18.594], [4.786, 7.277, 18.358], [8.362, 4.836, 23.286], [5.189, 0.198, 13.6], [5.696, 10.082, 22.186], [0.719, 7.821, 17.864], [2.915, 6.642, 18.569], [0.548, 3.202, 20.105], [1.858, 1.341, 21.709], [4.582, 8.33, 21.903], [7.023, 5.46, 13.231], [7.072, 6.587, 23.664], [5.624, 4.196, 15.283], [0.452, 6.586, 22.194], [5.701, 6.582, 22.191], [3.117, 4.829, 23.299], [1.604, 6.381, 16.909], [2.107, 7.905, 15.586], [0.087, 6.288, 15.36], [6.092, 3.015, 20.008], [10.254, 8.659, 14.885], [10.064, 1.319, 16.243], [2.69, 2.58, 14.933], [7.457, 8.842, 15.804], [8.792, 1.253, 13.116], [9.728, 2.506, 14.477], [8.682, 0.289, 14.883], [1.064, 4.58, 14.046], [3.732, 8.953, 19.285], [3.452, 9.559, 13.781], [6.51, 1.837, 13.833], [4.528, 5.313, 10.826], [5.91, 3.691, 13.231], [7.058, 8.232, 14.67], [1.755, 1.46, 17.591], [4.531, 10.109, 19.214], [-0.003, 5.424, 14.322], [8.151, 6.08, 13.622], [0.527, 4.869, 17.7], [4.384, 0.354, 18.043], [1.008, 0.126, 14.34], [5.826, 8.525, 14.132]]}, "run_times": ["melt and quench of 2 cells with the learned potential PET-MAD, 64 runs (166 atoms): 3,548 to 6,232 s each on 4 vCPUs (AMD EPYC, Intel Xeon).", "r²SCAN relaxation, 127 runs (166 atoms): 503 to 9,206 s each on 16 vCPUs (AMD EPYC, Intel Xeon).", "HSE06 single point, 4 runs (166 atoms): 653 to 1,732 s each on 16 vCPUs (AMD EPYC, Intel Xeon)."]}